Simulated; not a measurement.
{"material": "amorphous SiO₂/largely crystalline HfO₂ with an oxide layer of 50% Dy and 50% Li", "family": "dipole layers between amorphous silica and largely crystalline hafnia", "design": {"dopant": "Li", "codopant": "Dy", "share": 50}, "added_cations_1e14_per_cm2": {"Dy": 3.63, "Li": 3.63}, "method": "Learned potentials made this structure. NEP89 quenched the two films, and PET-MAD relaxed them, and then, with every mass set to 25 u, melted the middle of the stack at 5000 K, held it at 3200 K for 4.5 ps, cooled it to 1400 K in 9 ps and then to 100 K, and relaxed it. r²SCAN in our DFT code at 500 eV (PAW, Γ point, dipole correction) then relaxed it for up to 12 steps, towards 0.12 eV/Å. Atoms tagged 0 stayed where the potentials put them, and those tagged 2 moved as one body. The undoped stacks' and crystalline oxides' values were calculated beforehand in our DFT code, with the same PAW files. A threshold shift is the vacuum step of a blank, which is the same stack with a layer of HfO₂, less this stack's. The learned potential is poor for open 4f shells, so it melted Y in place of Dy, and only the DFT relaxation tells the two apart. There Dy is trivalent, with its 4f electrons held in the core, so their levels are left out of the gap.", "check_against_measurements": "This method missed its check: for six elements, differences between mean shifts were 0.32 V off, where 0.25 was allowed and predicting no change gives 0.44. That supports a large change's direction, and not its size. The other quantities are unchecked. Measured with Dy alone, in other stacks: about −0.25 V from a 1 nm cap, of which an unknown share reached the interface (Van Elshocht et al., Journal of Vacuum Science and Technology B 27, 209, 2009). No measured shift was compared for Li.", "limits": "There is no silicon channel, gate metal or fixed charge, and the layer was put at the interface by hand. The potentials have no explicit long-range electrostatics. PET-MAD's energies favour large dipoles more than r²SCAN's do, so it probably exaggerates differences between layers. The slab's free faces can set its gap. The melt's height is fixed by an assumed volume for each oxide, which the added thickness mostly repeats.", "note": "This is one small glass. Its step scatters from glass to glass by 0.6 to 1.2 V, depending on the layer, so only the mean of many is a prediction. A state's shares are as our DFT code divides it among the atoms, and another division would give other shares.", "caution": "Some of these results are doubtful; see the notes after them.", "zero_of_the_shifts": "The blank only adds HfO₂ to HfO₂, which should shift nothing, yet its vacuum step lies 0.26 ± 0.05 V from that of the stack with no layer, for an unknown cause. So the zero of these shifts is unsure by about that much, and those from the blank were mostly more negative than the measured ones.", "threshold_shift_of_all_cells_V": {"mean": -0.614, "standard_error": 0.071, "cells": 128, "mean_from_the_stack_with_no_layer": -0.349}, "r2SCAN": {"vacuum_step_hafnia_less_silica_eV": -0.548, "slab_gap_eV": 4.02, "highest_filled_state_shares": {"O": 0.96, "Si": 0.0, "Hf": 0.04, "Li": 0.0, "Dy": 0.0}, "lowest_empty_state_shares": {"O": 0.45, "Si": 0.03, "Hf": 0.4, "Li": 0.02, "Dy": 0.1}, "threshold_shift_V": -1.358, "largest_force_left_eV_per_angstrom": 0.112, "dopants": {"Dy": {"effective_coordination_number": 4.47, "oxygen_bond_angstrom": 2.202, "share_of_its_oxygens_on_Si": 0.68, "share_of_its_oxygens_on_Hf": 0.47}, "Li": {"effective_coordination_number": 3.31, "oxygen_bond_angstrom": 1.94, "share_of_its_oxygens_on_Si": 0.5, "share_of_its_oxygens_on_Hf": 0.64}}, "Si_O_Si_bridges": 38, "oxygens_on_one_Si": 20, "O_O_bonds": 0}, "structure_from_the_learned_potentials": {"cell_angstrom": [10.5, 10.5, 29.0], "elements": "O O O O O Si O Si O O O O Si O Si O Si O Si O O O O Si O Si Si Si O Si O O O Si O Si Si O Si Si O O Si O O Si O Si O O O O O O O Si Si O O O O Si O O O O O O Si O O Si O Hf O O O O Hf Hf O O Hf O O Hf O O Hf O Hf O O O O O Hf O Hf O O O O O O O Hf O O O Hf Hf Hf O O Hf O Hf Hf O O O Hf Hf Hf O O O O O O Hf Hf Hf O O Hf O O O O O O Hf O O O Li O Li O Dy O Dy Dy Li O Li O Dy", "tags": "0001011101010110011000000001011011100000001011011100110001011111101111011222212112112211212122221211222212212112211212122211112221121112111112121111111111111111", "positions_angstrom": [[1.98, 3.914, 8.255], [7.871, 2.614, 8.373], [5.545, 5.747, 6.877], [4.76, 7.573, 10.293], [4.013, 0.08, 6.297], [10.423, 6.877, 15.798], [3.255, 4.311, 10.818], [3.365, 3.003, 16.084], [9.98, 6.447, 5.495], [3.15, 9.45, 15.186], [4.756, 4.007, 8.645], [4.59, 0.569, 12.869], [0.583, 4.335, 8.985], [6.642, 9.34, 10.599], [3.486, 7.974, 11.17], [0.914, 9.46, 9.235], [7.845, 2.907, 6.758], [1.24, 9.326, 13.307], [2.078, 0.032, 9.875], [8.814, 4.104, 6.237], [8.344, 1.584, 5.923], [6.611, 7.559, 8.554], [1.002, 4.284, 5.842], [5.262, 9.753, 6.913], [1.362, 9.98, 6.721], [8.335, 0.04, 6.445], [10.143, 5.045, 6.336], [1.552, 9.04, 14.864], [5.351, 8.254, 6.29], [6.089, 4.603, 12.476], [0.133, 7.146, 17.38], [2.798, 0.661, 8.549], [9.638, 4.136, 12.622], [7.406, 9.695, 11.988], [3.817, 7.921, 12.76], [9.176, 7.733, 6.134], [5.084, 4.227, 7.075], [10.095, 8.07, 7.43], [2.203, 3.553, 6.667], [0.196, 9.522, 7.786], [6.27, 3.27, 6.507], [4.989, 9.603, 8.5], [5.596, 1.618, 12.16], [9.394, 0.018, 7.7], [8.518, 2.172, 10.978], [4.636, 3.742, 10.215], [2.123, 1.965, 6.362], [2.1, 5.314, 11.34], [0.694, 9.786, 15.963], [5.769, 4.655, 10.908], [6.756, 10.362, 6.784], [8.835, 9.25, 5.516], [6.721, 8.924, 13.273], [2.267, 6.93, 10.928], [10.26, 2.956, 9.158], [2.582, 0.539, 6.949], [6.294, 7.138, 7.007], [2.997, 9.417, 10.675], [7.734, 7.048, 6.326], [7.493, 5.404, 12.636], [8.538, 4.637, 10.245], [8.901, 5.301, 11.715], [9.64, 6.705, 11.714], [1.956, 5.284, 12.924], [1.369, 0.882, 10.961], [10.331, 5.324, 7.938], [4.935, 2.202, 10.774], [0.818, 4.964, 10.434], [8.736, 3.073, 9.695], [7.028, 0.782, 12.327], [3.7, 4.014, 6.259], [5.768, 8.561, 9.495], [5.348, 7.839, 19.786], [1.793, 7.473, 21.977], [5.291, 0.79, 23.505], [0.043, 1.103, 21.678], [5.29, 3.597, 23.442], [4.739, 5.153, 18.536], [8.794, 2.223, 21.972], [4.783, 9.327, 13.896], [3.337, 10.174, 18.394], [1.791, 0.79, 23.5], [3.456, 3.899, 19.329], [8.967, 9.592, 11.905], [5.294, 8.85, 23.451], [5.294, 7.474, 21.981], [1.857, 2.305, 19.84], [3.774, 7.489, 17.458], [3.544, 10.138, 23.076], [9.442, 4.873, 18.565], [0.045, 10.14, 23.074], [5.103, 2.327, 19.888], [3.542, 1.104, 21.684], [8.793, 6.037, 23.502], [5.288, 6.036, 23.504], [7.047, 8.882, 21.499], [3.941, 0.465, 16.661], [0.043, 6.356, 21.682], [8.706, 4.254, 16.687], [7.068, 5.381, 16.363], [1.791, 6.036, 23.498], [3.542, 6.357, 21.682], [1.789, 3.597, 23.437], [7.042, 6.358, 21.689], [3.457, 2.705, 17.706], [3.536, 3.626, 21.487], [0.04, 4.886, 23.067], [7.42, 2.819, 17.532], [0.042, 8.877, 21.496], [10.244, 2.752, 17.304], [0.09, 3.196, 19.232], [3.539, 4.887, 23.068], [5.292, 2.222, 21.975], [5.581, 10.311, 15.464], [8.21, 2.923, 15.016], [7.044, 10.14, 23.08], [5.712, 0.956, 17.635], [1.792, 2.222, 21.969], [7.264, 8.563, 19.413], [1.796, 8.848, 23.446], [8.791, 3.598, 23.441], [0.038, 3.628, 21.484], [6.728, 1.688, 15.992], [8.729, 2.394, 12.966], [0.124, 6.45, 19.176], [8.893, 7.468, 19.822], [7.041, 3.631, 21.489], [7.043, 1.108, 21.691], [8.794, 8.849, 23.454], [3.051, 4.496, 15.679], [6.272, 2.978, 12.872], [7.041, 4.887, 23.073], [6.932, 1.756, 19.186], [3.471, 8.342, 19.155], [6.884, 7.938, 17.544], [8.798, 0.791, 23.502], [5.518, 6.493, 17.207], [1.534, 4.82, 19.212], [1.777, 7.526, 19.819], [8.23, 0.339, 15.824], [7.615, 10.403, 19.115], [3.551, 8.88, 21.495], [1.384, 7.368, 15.077], [8.794, 7.476, 21.982], [10.156, 5.276, 15.561], [5.372, 7.386, 15.226], [10.294, 1.556, 13.649], [0.44, 4.66, 13.87], [5.083, 5.22, 13.511], [1.236, 0.775, 12.732], [2.401, 1.691, 15.74], [0.215, 8.536, 11.542], [8.84, 2.312, 19.849], [7.492, 8.819, 15.573], [10.365, 1.206, 15.78], [3.402, 1.076, 19.683], [4.807, 2.372, 15.562], [6.647, 5.984, 14.531], [9.212, 7.693, 15.154], [3.386, 6.168, 14.403]]}, "structure_after_r2SCAN": {"cell_angstrom": [10.5, 10.5, 29.0], "elements": "O O O O O Si O Si O O O O Si O Si O Si O Si O O O O Si O Si Si Si O Si O O O Si O Si Si O Si Si O O Si O O Si O Si O O O O O O O Si Si O O O O Si O O O O O O Si O O Si O Hf O O O O Hf Hf O O Hf O O Hf O O Hf O Hf O O O O O Hf O Hf O O O O O O O Hf O O O Hf Hf Hf O O Hf O Hf Hf O O O Hf Hf Hf O O O O O O Hf Hf Hf O O Hf O O O O O O Hf O O O Li O Li O Dy O Dy Dy Li O Li O Dy", "tags": "0001011101010110011000000001011011100000001011011100110001011111101111011222212112112211212122221211222212212112211212122211112221121112111112121111111111111111", "positions_angstrom": [[1.98, 3.914, 8.255], [7.871, 2.614, 8.373], [5.545, 5.747, 6.877], [4.763, 7.616, 10.314], [4.013, 0.08, 6.297], [10.334, 7.072, 15.67], [3.21, 4.37, 10.8], [3.214, 3.166, 15.956], [9.98, 6.447, 5.495], [3.064, 9.627, 15.124], [4.756, 4.007, 8.645], [4.51, 0.643, 12.824], [0.583, 4.335, 8.985], [6.66, 9.387, 10.561], [3.46, 8.04, 11.141], [0.914, 9.46, 9.235], [7.845, 2.907, 6.758], [1.172, 9.476, 13.249], [2.055, 0.065, 9.869], [8.814, 4.104, 6.237], [8.344, 1.584, 5.923], [6.611, 7.559, 8.554], [1.002, 4.284, 5.842], [5.262, 9.753, 6.913], [1.362, 9.98, 6.721], [8.335, 0.04, 6.445], [10.143, 5.045, 6.336], [1.476, 9.209, 14.809], [5.351, 8.254, 6.29], [6.031, 4.692, 12.477], [-0.021, 7.396, 17.248], [2.798, 0.661, 8.549], [9.625, 4.249, 12.56], [7.361, 9.803, 11.965], [3.738, 8.015, 12.734], [9.176, 7.733, 6.134], [5.084, 4.227, 7.075], [10.095, 8.07, 7.43], [2.203, 3.553, 6.667], [0.196, 9.522, 7.786], [6.27, 3.27, 6.507], [4.989, 9.603, 8.5], [5.518, 1.698, 12.145], [9.394, 0.018, 7.7], [8.489, 2.239, 10.977], [4.6, 3.806, 10.215], [2.123, 1.965, 6.362], [2.07, 5.401, 11.295], [0.598, 9.943, 15.899], [5.708, 4.742, 10.908], [6.756, 10.362, 6.784], [8.835, 9.25, 5.516], [6.666, 9.028, 13.235], [2.255, 6.995, 10.841], [10.26, 2.956, 9.158], [2.582, 0.539, 6.949], [6.294, 7.138, 7.007], [3.009, 9.49, 10.653], [7.734, 7.048, 6.326], [7.456, 5.462, 12.584], [8.509, 4.682, 10.186], [8.855, 5.383, 11.648], [9.562, 6.804, 11.603], [1.919, 5.422, 12.876], [1.305, 0.926, 10.914], [10.331, 5.324, 7.938], [4.891, 2.27, 10.747], [0.787, 5.011, 10.413], [8.727, 3.108, 9.681], [6.952, 0.88, 12.286], [3.7, 4.014, 6.259], [5.776, 8.573, 9.494], [5.237, 8.105, 19.609], [1.659, 7.793, 21.826], [5.156, 1.11, 23.354], [-0.092, 1.423, 21.528], [5.156, 3.917, 23.292], [4.61, 5.392, 18.376], [8.66, 2.543, 21.821], [4.715, 9.411, 13.889], [3.237, 10.426, 18.286], [1.656, 1.11, 23.349], [3.335, 4.138, 19.173], [8.929, 9.736, 11.919], [5.16, 9.17, 23.3], [5.16, 7.794, 21.831], [1.731, 2.584, 19.695], [3.662, 7.736, 17.33], [3.41, 10.459, 22.926], [9.319, 5.139, 18.442], [-0.09, 10.461, 22.924], [4.966, 2.627, 19.736], [3.408, 1.424, 21.534], [8.659, 6.358, 23.351], [5.154, 6.356, 23.354], [6.913, 9.202, 21.349], [3.86, 0.676, 16.556], [-0.092, 6.676, 21.532], [8.598, 4.494, 16.58], [6.985, 5.672, 16.285], [1.657, 6.357, 23.347], [3.408, 6.677, 21.531], [1.655, 3.917, 23.287], [6.908, 6.678, 21.539], [3.34, 2.894, 17.573], [3.402, 3.947, 21.337], [-0.094, 5.206, 22.916], [7.295, 3.072, 17.391], [-0.092, 9.197, 21.346], [10.128, 2.999, 17.192], [-0.033, 3.481, 19.104], [3.405, 5.207, 22.918], [5.157, 2.542, 21.825], [5.516, 10.51, 15.38], [8.116, 3.157, 14.914], [6.91, 10.46, 22.93], [5.622, 1.198, 17.521], [1.657, 2.542, 21.818], [7.156, 8.875, 19.28], [1.662, 9.168, 23.295], [8.657, 3.918, 23.29], [-0.096, 3.948, 21.333], [6.629, 1.91, 15.869], [8.686, 2.537, 12.944], [-0.006, 6.723, 19.05], [8.766, 7.765, 19.672], [6.907, 3.951, 21.339], [6.909, 1.428, 21.54], [8.66, 9.169, 23.303], [2.826, 4.637, 15.556], [6.169, 3.062, 12.87], [6.907, 5.208, 22.923], [6.814, 2.043, 19.066], [3.341, 8.6, 19.02], [6.823, 8.249, 17.405], [8.663, 1.111, 23.351], [5.45, 6.792, 17.151], [1.414, 5.098, 19.07], [1.635, 7.816, 19.668], [8.152, 0.579, 15.693], [7.542, 10.705, 18.996], [3.417, 9.2, 21.344], [1.323, 7.535, 15.002], [8.66, 7.796, 21.832], [10.074, 5.474, 15.458], [5.254, 7.602, 15.147], [10.251, 1.712, 13.619], [0.416, 4.787, 13.835], [5.046, 5.361, 13.505], [1.18, 0.904, 12.691], [2.266, 1.846, 15.624], [0.141, 8.645, 11.517], [8.704, 2.623, 19.712], [7.49, 9.051, 15.458], [10.308, 1.388, 15.743], [3.243, 1.341, 19.548], [4.669, 2.555, 15.44], [6.536, 6.237, 14.459], [9.166, 7.886, 14.951], [3.304, 6.324, 14.366]]}, "notes_on_the_results": {"known_limit": "Where our DFT code holds a lanthanide's 4f shell in the core, it uses pslibrary's PAW files with an added f projector. That projector was set by agreement with VASP, so a repeat in VASP isn't wholly independent. "}, "run_times": ["melt and quench of 2 cells with the learned potential PET-MAD, 64 runs (160 atoms): 2,082 to 7,195 s each on 4 vCPUs (AMD EPYC, Intel Xeon).", "r²SCAN relaxation in our DFT code, 128 runs (160 atoms): 103 to 866 s each on 16 vCPUs (AMD EPYC, Intel Xeon).", "HSE06 single point in our DFT code, 4 runs (160 atoms): 633 to 886 s each on 16 vCPUs (AMD EPYC, Intel Xeon)."]}